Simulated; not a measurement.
{"fragment": "NH2", "formula": "H2N", "covered_by": "chd*, 3 in the cell, or 1.9 a nm²", "abbreviations": {"chd": "1,3-cyclohexadiene, C6H8"}, "face": "Ru(0001)", "about": "Part of a network of reactions for the thermal atomic layer deposition of Ru on itself. The slab was cut from the crystal at rev-vdW-DF2's lattice (a = 2.711, c = 4.276 Å), and is 6.4 Å thick, with its lowest 50% of atoms held. In rev-vdW-DF2's tests of this slab with Cl, CO and an adatom, a finer k-mesh than the energies' moved an energy of adsorption by up to 0.01 eV (0.5%), a wider cell (where the site was the same) by 0.01 eV (0.6%), and more held layers by 0.07 eV (3.3%), where the percentages are of those energies' mean size.", "method": "Plane-wave PAW DFT in our DFT code. rev-vdW-DF2 made the structures and vibrations, from starts that learned potentials proposed, and r²SCAN+rVV10, optB88-vdW and RPBE are single points on those structures. optB88-vdW is close kin to rev-vdW-DF2, so their agreement shows little. RPBE has no dispersion, so it binds large fragments too weakly, to the slab and to each other. A star marks what is adsorbed. Energies are electronic, with no zero-point energy unless they say so. PET-MAD ran with D3 dispersion. The slab is Ru100, with its lowest 50 atoms held, in a cell of 1.59 nm² by 22.5 Å, with a dipole correction. Its k-mesh is 2×2 shifted for structures and 3×3 shifted for energies, which are extrapolated from a Gaussian smearing of 0.2 eV. Each energy had a search for lower electronic states. rev-vdW-DF2's also tested for a magnet, and the other methods have spin only where it found one. In a bond or a structure the slab's atoms are marked (s) and the layer's (l), and z is from the slab's highest atom under the layer alone. Atoms count as bonded within 1.22 times the sum of their covalent radii plus 0.1 Å, and hollows of different stacking aren't told apart. Wavenumbers are with the slab held still, so by the reduced mass the stretch of a bond to one of its atoms is too low, by up to about half where that atom is much the lighter. The layer is held still too, so the stretch of a heavy atom's bond to one of its light atoms can be several times too low. The layer's copies are spectators, and whatever the equation names is added to them. Every structure has that same count, which stay whole on the slab but are arranged anew, and its energy is taken against the layer alone, as its own search arranged it, which needn't be the lowest way. What is added can squeeze the spectators into the rest of a small cell, which can cost more than on a wide face at this coverage. Only a metal atom that is added, bare or in a complex, may bond to spectators, and not if one of its ligands is their like. Any other bond to one counts as another species, and so as another step. Whether such a layer would form, or last at a process's temperature, isn't tested here.", "the_layer_alone_in_rev-vdW-DF2": {"copies_by_their_bonds": {"C to 1 Ru (×3); C to 2 Ru; H to 1 Ru": 3}}, "known_errors": ["Against 9 binding energies of H, O and small molecules on Ru, Rh and Ir, derived from measurements, the mean absolute error was 0.33 eV (29% of the mean size) in rev-vdW-DF2, 0.49 (43%) in r²SCAN+rVV10, 0.33 (29%) in optB88-vdW and 0.29 (25%) in RPBE. In rev-vdW-DF2, all of them were too strong. RPBE's error is mostly that of NH₃ and two alkanes, which it binds too weakly or not at all. In rev-vdW-DF2, 7 differences between them of over 0.2 eV (0.61 on average) were 25% off, and 100% had the right sign. So rev-vdW-DF2 missed our pass mark (0.2 eV and 25%, with differences under 50% off and 85% right in sign). Trends between faces are barely tested. No measured case had a halogen, a precursor or a large ligand, or was on Mo or a compound.", "That check is of clean faces. Among spectators only two values were checked, water's binding among O on Ru and CO's barrier to burning among O on Rh (with 0.44 of a layer, against the measured 0.5), and the mean absolute error was 0.18 eV (20% of the mean size) in rev-vdW-DF2, 0.33 (37%) in r²SCAN+rVV10, 0.18 (21%) in optB88-vdW and 0.27 (30%) in RPBE. These are too few for a pass.", "A lower arrangement may exist. A fragment that is no step's reactant has seldom had such a start.", "Of 161 random states and tops on covered faces, a search twice as long from another seed found one lower by over 0.1 eV for 29 (18%), by 1.12 eV at most, and only a higher one for 25. It found one for 1 of the 2 that had none.", "In 14 random cases with no spin in the narrower cells, VASP's r²SCAN+rVV10 gave the saddles' heights over their two ends within 0.008 eV of this program's on average (1.0% of their mean size), and 0.04 eV at worst."], "search": "The learned potential PET-MAD relaxed 73 starts, and then 32 changes to the lowest. Some were set aside, as a spectator broke up (9 starts); it bonded to a spectator (4 starts). Another learned potential relaxed the lowest again. DFT relaxed 4 of the proposed structures.", "reaction": "NH3(g) → NH2* + 0.5 H2(g)", "its_energy_eV": {"covered": {"rev-vdW-DF2": -0.64, "r²SCAN+rVV10": -0.6, "optB88-vdW": -0.68, "RPBE": 0.0, "range": "0.68 eV, 142% of their mean size (0.08 eV without RPBE)", "signs": "too near zero to tell"}, "clean": {"rev-vdW-DF2": -0.75, "r²SCAN+rVV10": -0.81, "optB88-vdW": -0.73, "RPBE": -0.18}}, "rise_from_the_clean_face_eV": {"rev-vdW-DF2": 0.11, "r²SCAN+rVV10": 0.21, "optB88-vdW": 0.06, "RPBE": 0.18, "range": "0.15 eV, 107% of their mean size (0.15 eV without RPBE)", "signs": "agree"}, "in_rev-vdW-DF2": {"bonded": "N to 2 Ru", "bonded_on_the_clean_face": "N to 2 Ru", "bonds_to_the_slab_Å": {"N1–Ru(s)": [2.12, 2.14]}, "own_bonds_Å": {"N1–H2": 1.02, "N1–H3": 1.03}, "bader_charge_e": -0.37, "bader_charges_e": {"N1": -1.06, "H2": 0.34, "H3": 0.35}, "work_function_eV": {"the_layer_alone": 3.68, "with_it": 3.71}, "wavenumbers_cm-1": "157 290 461 612 621 671 1482 3303 3392", "to_the_nearest_spectators_Å": ["H2–H(l) 2.83", "N1–H(l) 2.86", "H2–H(l) 3.28"], "structure_Å": "N1 0.00 0.00 1.58; H2 -0.01 0.82 2.19; H3 0.00 -0.84 2.17; Ru(s) -1.32 0.01 -0.08; Ru(s) 1.30 0.06 -0.12; H(l) -2.40 2.27 1.73; H(l) 2.75 0.28 2.29; H(l) 2.11 2.94 3.50"}, "notes": ["Some of the clean face's values are from a cell of another width."], "run_times": ["a search for a fragment's layers with the learned potential PET-MAD (226 atoms): 4,389 s on 16 vCPUs (AMD EPYC).", "anneals by molecular dynamics, and relaxations with a learned potential, and not DFT (142 atoms): 111 s on one shared H100.", "relaxations with a learned potential, and not DFT, 2 runs (142 to 145 atoms): 1 to 2 s each on one shared H100.", "rev-vdW-DF2 relaxation of a slab in our DFT code, 8 runs (142 to 145 atoms): 220 to 844 s each on 16 vCPUs (AMD EPYC, Intel Xeon).", "rev-vdW-DF2 single point on a slab in our DFT code, with a search for lower electronic states, 4 runs (142 to 145 atoms): 122 to 1,234 s each on 16 vCPUs (AMD EPYC, Intel Xeon).", "a search for a fragment's poses with the learned potential PET-MAD (103 atoms): 117 s on 16 vCPUs (Intel Xeon).", "a search for a fragment's poses among spectators with the learned potential PET-MAD (145 atoms): 584 s on 16 vCPUs (AMD EPYC).", "r²SCAN+rVV10 single point on a slab in our DFT code, with a search for lower electronic states, 2 runs (142 to 145 atoms): 362 to 384 s each on 16 vCPUs (AMD EPYC).", "optB88-vdW single point on a slab in our DFT code, with a search for lower electronic states, 2 runs (142 to 145 atoms): 143 to 199 s each on 16 vCPUs (Intel Xeon).", "RPBE single point on a slab in our DFT code, with a search for lower electronic states, 2 runs (142 to 145 atoms): 86 to 170 s each on 16 vCPUs (AMD EPYC, Intel Xeon).", "rev-vdW-DF2 force constants of an adsorbate by finite differences in our DFT code (145 atoms): 753 s on 16 vCPUs (AMD EPYC)."]}